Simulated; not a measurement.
{"formula": "MnSO4", "space_group": "Cmcm", "property": "band gap and magnetic moments under pressure", "method": {"name": "r²SCAN+U (U = 1.7 eV on Mn), from cells of slightly less and more volume with the shape and atoms relaxed, at 0 K", "program": "dft", "known_error": "In our tests of r²SCAN on nine mostly stiff crystals without moments, the gap's dE/d ln V was on average 1.0 eV from the measured one and its dE/dP 7 meV per GPa, though a soft crystal's error per GPa can be many times that, and those tests say nothing of a magnet's slopes."}, "notes": ["The remaining notes are on the crystal's structure and ground state.", "In our tests on oxides of divalent Mn or Ni, the gap in r²SCAN with a U was mostly too narrow, by up to 1.8 eV.", "r²SCAN+U can choose the wrong magnetic order, or give one to a crystal that really has none."], "caution": "The crystal's structure or ground state is in some doubt; see the notes after the results.", "structure": {"cell": {"a": 5.285, "b": 8.078, "c": 6.826}, "sites": [["Mn", "4a", 0, 0, 0], ["S", "4c", 0, 0.3536, 0.25], ["O", "8f", 0, 0.2544, 0.0709], ["O", "8g", 0.2302, 0.4622, 0.25]], "relaxed_in": "r²SCAN+U (U = 1.7 eV on Mn)", "starting_structure": "a measured one from the Crystallography Open Database"}, "values": {"gap_slope_with_pressure_meV_per_GPa": 28.6, "gap_slope_with_log_volume_eV": -1.82, "least_direct_gap_slope_with_log_volume_eV": 1.47, "log_moment_slope_with_log_volume": 0.06, "hydrostatic_bulk_modulus_GPa": 63.8}, "ground_state": {"method": "r²SCAN+U", "program": "dft", "energy_above_hull_meV_per_atom": 0, "band_gap_eV": 4.85, "magnetic_order": "antiferromagnetic"}, "notes_on_the_results": {"notes": ["With 2% less and more volume (steps of 0.02 in ln V), and the shape and atoms relaxed, in the same magnetic order, the pressure changes by +1.33 and −1.22 GPa, which is a bulk modulus of 63.8 GPa. Each 1% of volume changes a by 0.07%, b by 0.43% and c by 0.49%.", "The r²SCAN+U gap changes by +35 meV when squeezed and by −38 meV when stretched, so dE/d ln V is −1.82 eV and dE/dP is 28.6 meV per GPa.", "The least direct gap changes by −31 meV when squeezed and by +28 meV when stretched, so its dE/d ln V is 1.47 eV and its dE/dP is −23.1 meV per GPa.", "The integral of the spin density's size, which is 0.82 μB per atom, changes by −0.11% when squeezed and by +0.11% when stretched, so d ln m/d ln V is 0.06.", "The remaining notes are on the crystal's structure and ground state.", "In rougher runs, whose k-points may differ, another magnetic order has nearly the lowest one's energy, and a gap in r²SCAN+U that is about 0.6 eV narrower."]}, "run_times": {"this_property": ["r²SCAN+U relaxation in a fixed cell, 6 runs (12 atoms, 288 k-points, spin-polarised): from 10 s (3 steps) to 33 s (5 steps) on 16 vCPUs (AMD EPYC), summing to 2.2 min.", "r²SCAN+U single point with band energies, 3 runs (12 atoms, 288 k-points, bands at 72 k-points, spin-polarised): 8 to 12 s each on 16 vCPUs (AMD EPYC), summing to 32 s.", "Together these used 44 vCPU-minutes."]}}